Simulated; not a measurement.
{"fragment": "ScBr", "formula": "ScBr", "covered_by": "Al*, 16 in the cell, or 13.8 a nm²", "face": "Al₃Sc(111)", "about": "Part of a network of reactions for the thermal atomic layer deposition of Al3Sc on itself. The slab was cut from the crystal at rev-vdW-DF2's lattice (a = 4.094 Å), and is 7.3 Å thick, with its lowest 50% of atoms held and Al and Sc outermost. In rev-vdW-DF2 it had the lowest surface energy of 9 endings of 5 low-index faces that aren't polar, each in its smallest cell, at chemical potentials midway between those of the film's equilibria with its two neighbouring solids. In rev-vdW-DF2's tests of this slab with Cl, CO and an adatom, a finer k-mesh than the energies' moved an energy of adsorption by up to 0.03 eV (2.3%), a wider cell (where the site was the same) by 0.04 eV (2.8%), and more held layers by 0.11 eV (7.6%), where the percentages are of those energies' mean size.", "method": "Plane-wave PAW DFT in our DFT code. rev-vdW-DF2 made the structures and vibrations, from starts that learned potentials proposed, and r²SCAN+rVV10, optB88-vdW and RPBE are single points on those structures. optB88-vdW is close kin to rev-vdW-DF2, so their agreement shows little. RPBE has no dispersion, so it binds large fragments too weakly, to the slab and to each other. A star marks what is adsorbed. Energies are electronic, with no zero-point energy unless they say so. PET-MAD ran with D3 dispersion. The slab is Al48Sc16, with its lowest 32 atoms held, in a cell of 1.16 nm² by 27.5 Å, with a dipole correction. Its k-mesh is 2×2 shifted for structures and 3×3 shifted for energies, which are extrapolated from a Gaussian smearing of 0.2 eV. Each energy had a search for lower electronic states. rev-vdW-DF2's also tested for a magnet, and the other methods have spin only where it found one. In a bond or a structure the slab's atoms are marked (s) and the layer's (l), and z is from the slab's highest atom under the layer alone. Atoms count as bonded within 1.22 times the sum of their covalent radii plus 0.1 Å, and hollows of different stacking aren't told apart. Wavenumbers are with the slab held still, so by the reduced mass the stretch of a bond to one of its atoms is too low, by up to about half where that atom is much the lighter. The layer is held still too, so the stretch of a heavy atom's bond to one of its light atoms can be several times too low. The layer serves as the surface. Its atoms stay near their places in the lowest arrangement found in which all touch the slab, and none of the slab's moves by over about 1.8 Å. Each energy is taken against that layer alone. Whatever the equation names is added to the whole layer. Whether such a layer would form, or last at a process's temperature, isn't tested here.", "the_layer_alone_in_rev-vdW-DF2": {"copies_by_their_bonds": {"Al to 2 Al and 1 Sc": 12, "Al to 3 Al": 4}, "contacts_of_bonding_length_between_copies": {"Al–Al": 48}}, "known_errors": ["Against 9 binding energies of H, O and small molecules on Ru, Rh and Ir, derived from measurements, the mean absolute error was 0.33 eV (29% of the mean size) in rev-vdW-DF2, 0.49 (43%) in r²SCAN+rVV10, 0.33 (29%) in optB88-vdW and 0.29 (25%) in RPBE. In rev-vdW-DF2, all of them were too strong. RPBE's error is mostly that of NH₃ and two alkanes, which it binds too weakly or not at all. In rev-vdW-DF2, 7 differences between them of over 0.2 eV (0.61 on average) were 25% off, and 100% had the right sign. So rev-vdW-DF2 missed our pass mark (0.2 eV and 25%, with differences under 50% off and 85% right in sign). Trends between faces are barely tested. No measured case had a halogen, a precursor or a large ligand, or was on Mo or a compound.", "In all 26 whole reactions that were checked against tabulated enthalpies (of metal halides, carbonyls and RuO₄), all four methods put the way from the gaseous precursor to the film too far uphill, by a mean 1.6 to 1.9 eV a molecule (47% to 57% of the mean size). Their spread doesn't show this error, and how it's shared among the steps is unknown.", "That check is of clean faces. Among spectators only two values were checked, water's binding among O on Ru and CO's barrier to burning among O on Rh (with 0.44 of a layer, against the measured 0.5), and the mean absolute error was 0.18 eV (20% of the mean size) in rev-vdW-DF2, 0.33 (37%) in r²SCAN+rVV10, 0.18 (21%) in optB88-vdW and 0.27 (30%) in RPBE. These are too few for a pass.", "A lower arrangement may exist. A fragment that is no step's reactant has seldom had such a start.", "Of 161 random states and tops on covered faces, a search twice as long from another seed found one lower by over 0.1 eV for 29 (18%), by 1.12 eV at most, and only a higher one for 25. It found one for 1 of the 2 that had none.", "In 14 random cases with no spin in the narrower cells, VASP's r²SCAN+rVV10 gave the saddles' heights over their two ends within 0.008 eV of this program's on average (1.0% of their mean size), and 0.04 eV at worst."], "search": "The learned potential PET-MAD relaxed 40 starts, and then 16 changes to the lowest. Another learned potential relaxed the lowest again, with more starts. DFT relaxed 5 of the proposed structures.", "reaction": "Sc(solid) + HBr(g) → ScBr* + 0.5 H2(g)", "its_energy_eV": {"covered": {"rev-vdW-DF2": -1.93, "r²SCAN+rVV10": -2.05, "optB88-vdW": -2.04, "RPBE": -1.84, "range": "0.21 eV, 11% of their mean size (0.12 eV without RPBE)", "signs": "agree"}, "clean": {"rev-vdW-DF2": -2.36, "r²SCAN+rVV10": -2.56, "optB88-vdW": -2.43, "RPBE": -2.03}}, "rise_from_the_clean_face_eV": {"rev-vdW-DF2": 0.43, "r²SCAN+rVV10": 0.51, "optB88-vdW": 0.4, "RPBE": 0.18, "range": "0.33 eV, 87% of their mean size (0.11 eV without RPBE)", "signs": "agree"}, "in_rev-vdW-DF2": {"bonded": "Sc to 3 Al", "bonded_on_the_clean_face": "Sc to 3 Al and 1 Sc; Br to 1 Sc", "bonds_to_the_slab_Å": {"Sc1–Al(l)": [2.81, 2.81, 2.82]}, "own_bonds_Å": {"Sc1–Br2": 2.46}, "bader_charge_e": 0.73, "bader_charges_e": {"Sc1": 1.4, "Br2": -0.67}, "work_function_eV": {"the_layer_alone": 4.29, "with_it": 4.83}, "wavenumbers_cm-1": "8 8 102 108 117 347", "structure_Å": "Sc1 0.00 0.00 4.51; Br2 -0.20 0.12 6.96; Al(l) 1.57 -0.91 2.35; Al(l) 0.01 1.77 2.33; Al(l) -1.52 -0.89 2.33"}, "run_times": ["a search for a fragment's layers with the learned potential PET-MAD (84 atoms): 1,716 s on 16 vCPUs (AMD EPYC).", "anneals by molecular dynamics, and relaxations with a learned potential, and not DFT (80 atoms): 52 s on one shared H100.", "relaxations with a learned potential, and not DFT, 2 runs (80 to 82 atoms): 1 to 9 s each on one shared H100.", "rev-vdW-DF2 relaxation of a slab in our DFT code, 8 runs (80 to 82 atoms): 39 to 476 s each on 16 vCPUs (AMD EPYC, Intel Xeon).", "rev-vdW-DF2 single point on a slab in our DFT code, with a search for lower electronic states, 4 runs (80 to 82 atoms): 17 to 259 s each on 16 vCPUs (AMD EPYC).", "a search for a fragment's poses with the learned potential PET-MAD (82 atoms): 113 s on 16 vCPUs (AMD EPYC).", "r²SCAN+rVV10 single point on a slab in our DFT code, with a search for lower electronic states, 2 runs (80 to 82 atoms): 192 to 245 s each on 16 vCPUs (Intel Xeon).", "optB88-vdW single point on a slab in our DFT code, with a search for lower electronic states, 2 runs (80 to 82 atoms): 52 to 55 s each on 16 vCPUs (Intel Xeon).", "RPBE single point on a slab in our DFT code, with a search for lower electronic states, 2 runs (80 to 82 atoms): 34 to 60 s each on 16 vCPUs (Intel Xeon).", "rev-vdW-DF2 force constants of an adsorbate by finite differences in our DFT code (82 atoms): 146 s on 16 vCPUs (Intel Xeon)."]}